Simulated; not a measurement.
{"formula": "Sr3Si2P4", "space_group": "C2/c", "property": "Seebeck coefficient against doping and temperature", "of": {"carriers": "electrons"}, "method": {"name": "Boltzmann equation at a constant relaxation time, on r²SCAN's bands with spin–orbit coupling and without rVV10", "program": "The DFT code and BoltzTraP2 26.3.1", "known_error": "In our only tests with gaps over 1 eV in r²SCAN, on three oxides and TiCoSb, whose gaps reach 2.2 eV, it fell short of all 14 measured coefficients, typically by a third. Our checks add no k-points between the lines that a note describes, so a value can occasionally be off by several times what they show, above all where many bands cross near an edge, as in a supercell."}, "notes": ["Each mass is that of one parabolic band with as many electrons and the same conductivity or Seebeck coefficient.", "The values without an axis are for grains of all orientations side by side. In so low a symmetry the axes are the conductivity's principal ones, which are found anew at each doping and temperature.", "While one sign of carrier conducts, the coefficient depends on how the relaxation time changes with energy, and not on its length. The second set of values has scattering in proportion to the density of states, which in doped crystals missed measurements by more, nearly always falling short, and sometimes had the wrong sign.", "The highest power factor is sought among the dopings of 10¹⁷ to 10²¹ per cm³ that give the coefficient the carriers' own sign, and leave the Fermi level within 0.5 eV of the gap.", "Doping only moves the Fermi level in the static crystal's bands, which is crude at 10²¹ per cm³. Phonon drag and polarons are left out, and whether the crystal can be so doped or so heated isn't calculated.", "The remaining notes are on the crystal's structure and ground state.", "The gap in r²SCAN+rVV10 is typically 20 to 30% too narrow, by our tests."], "structure": {"cell": {"a": 9.009, "b": 16.35, "c": 7.184, "beta": 122.34}, "sites": [["Sr", "4e", 0, 0.0575, 0.25], ["Sr", "4e", 0, 0.5646, 0.25], ["Sr", "4e", 0, 0.8118, 0.25], ["Si", "8f", 0.1542, 0.32, 0.3462], ["P", "8f", 0.2451, 0.4307, 0.2546], ["P", "8f", 0.2467, 0.1973, 0.2867]], "relaxed_in": "r²SCAN+rVV10", "starting_structure": "a guess, made by putting other elements into another crystal's structure, and relaxing or resizing it with learned potentials"}, "values": {"net_doping_per_cm3": [1e+18, 1e+19, 1e+20, 1e+21], "seebeck_coefficient_microvolt_per_K": {"300 K": [null, null, -89, -36], "600 K": [-538, -343, -173, -65], "900 K": [-608, -416, -232, -88]}, "seebeck_coefficient_with_scattering_by_density_of_states_microvolt_per_K": {"300 K": [null, null, -43, -11], "600 K": [-464, null, null, -23], "900 K": [-519, -324, -138, -39]}, "seebeck_coefficient_by_axis_microvolt_per_K": {"best conducting": {"300 K": [null, null, -87, -24], "600 K": [-532, -336, -162, -47], "900 K": [-595, -400, -215, -69]}, "second": {"300 K": [null, null, -88, -45], "600 K": [-537, -342, -173, -77], "900 K": [-609, -419, -238, -102]}, "third": {"300 K": [null, null, -112, -52], "600 K": [-600, -407, -248, -85], "900 K": [-678, -493, -301, -106]}}, "conductivity_over_relaxation_time_1e18_per_ohm_m_s": {"300 K": [null, null, 6.4, 47], "600 K": [0.063, 0.63, 6.0, 44], "900 K": [0.058, 0.57, 5.4, 41]}, "conductivity_over_relaxation_time_by_axis_1e18_per_ohm_m_s": {"best conducting": {"300 K": [null, null, 11, 64], "600 K": [0.11, 1.1, 10, 58], "900 K": [0.093, 0.92, 8.6, 53]}, "second": {"300 K": [null, null, 7.0, 56], "600 K": [0.069, 0.69, 6.5, 53], "900 K": [0.063, 0.62, 6.0, 50]}, "third": {"300 K": [null, null, 1.1, 21], "600 K": [0.013, 0.13, 1.4, 21], "900 K": [0.016, 0.16, 1.7, 20]}}, "undoped_seebeck_coefficient_microvolt_per_K": {"600 K": -648, "900 K": -484}, "undoped_seebeck_coefficient_with_scattering_by_density_of_states_microvolt_per_K": {"600 K": -980, "900 K": -660}, "undoped_seebeck_coefficient_by_axis_microvolt_per_K": {"best conducting": {"600 K": -927, "900 K": -658}, "second": {"600 K": -449, "900 K": -367}, "third": {"600 K": null, "900 K": -195}}, "undoped_conductivity_over_relaxation_time_1e18_per_ohm_m_s": {"600 K": 8.4e-05, "900 K": 0.007}, "undoped_conductivity_over_relaxation_time_by_axis_1e18_per_ohm_m_s": {"best conducting": {"600 K": 0.00012, "900 K": 0.01}, "second": {"600 K": 0.0001, "900 K": 0.0084}, "third": {"600 K": 2.5e-05, "900 K": 0.0026}}, "undoped_carriers_of_each_sign_per_cm3": {"600 K": 1100000000000000.0, "900 K": 1e+17}, "fermi_level_above_the_conduction_band_bottom_eV": {"300 K": [-0.06, 0.0, 0.12, 0.36], "600 K": [-0.19, -0.06, 0.09, 0.35], "900 K": [-0.34, -0.16, 0.04, 0.33]}, "conductivity_mass_in_electron_masses": {"300 K": [null, null, 0.44, 0.6], "600 K": [0.44, 0.45, 0.47, 0.64], "900 K": [0.49, 0.5, 0.52, 0.69]}, "seebeck_mass_in_electron_masses": {"300 K": [null, null, 0.67, 1.2], "600 K": [0.71, 0.72, 0.81, 1.1], "900 K": [0.84, 0.85, 0.91, 1.0]}, "highest_power_factor_over_relaxation_time_1e10_W_per_m_K2_s": {"300 K": null, "600 K": 24, "900 K": 39}, "doping_at_that_power_factor_per_cm3": {"300 K": null, "600 K": 4e+20, "900 K": 4e+20}, "seebeck_coefficient_at_that_power_factor_microvolt_per_K": {"300 K": null, "600 K": -103, "900 K": -138}, "with_a_coefficient_of_at_least_100_microvolt_per_K": {"highest_power_factor_over_relaxation_time_1e10_W_per_m_K2_s": {"300 K": null}, "doping_at_that_power_factor_per_cm3": {"300 K": null}, "seebeck_coefficient_at_that_power_factor_microvolt_per_K": {"300 K": null}}, "gap_of_these_bands_eV": 1.19}, "ground_state": {"method": "r²SCAN+rVV10", "program": "dft", "energy_above_hull_meV_per_atom": 0, "magnetic_order": "none"}, "notes_on_the_results": {"notes": ["The bands have a gap of 1.19 eV, against a gap of 1.19 eV without spin–orbit coupling.", "Within 0.3 eV of their bottom, the conduction bands have minima at Γ (one valley) and at a point near k = (0.15, 0.98, −0.5) (2 valleys, 0.19 eV higher). Here k is in the reciprocal axes of the conventional cell. Valleys with a barrier of under 15 meV between them count as one. Where two bands cross, the interpolation can make the crossing look like a valley.", "The sums count the calculated bands' states within 1.2 eV of the band edges, with BoltzTraP2's limit on the Fermi function's argument (fd._FD_XMAX) set to 60. For the second set, our script finds the mean squared velocity at each energy in bins of 0.005 meV, on up to eight randomly shifted k-meshes.", "BoltzTraP2 interpolated the bands from 859 k-points that symmetry leaves distinct, and misses further points near the edges by about 2 meV. The crystal's lattice planes lie up to 8.2 Å apart, so each k-point near a band edge was put on a line of 12 across the zone, at right angles to those planes. As a check, the sums were repeated with lines of half as many, and with a Fourier series that is smoother from one line to the next, each time with other random shifts. That changes the given tables of Seebeck coefficients and conductivities by 5% or less, with a coefficient's size taken as at least 86 μV/K and at most 500. Any that it changes by over 5%, or doesn't give, is null, as is an axis's coefficient wherever its conductivity is. So is any mass or power factor that rests on one, or itself changes by over 10%, or whose best doping isn't settled.", "The undoped values hang on the gap, and the coefficient above all on the assumption that electrons and holes have the same relaxation time. At 600 K they hold only for a perfect crystal, since a real one's defects can outnumber so few carriers. At 300 K so few carriers cross the gap that they aren't given."]}, "run_times": {"this_property": ["r²SCAN single point (18 atoms, 24 k-points): 10 s on 4 vCPUs (AMD EPYC).", "r²SCAN single point (18 atoms, 90 k-points): 12 s on 16 vCPUs (AMD EPYC).", "r²SCAN single point with band energies, 2 runs (18 atoms, 24 k-points): 9 s (bands at 20 k-points) and 10 s (bands at 45 k-points) on 16 vCPUs (AMD EPYC).", "r²SCAN single point with band energies (18 atoms, 24 k-points, bands at 15 k-points): 19 s on 4 vCPUs (AMD EPYC).", "r²SCAN+SOC single point with band energies, 3 runs (18 atoms, 24 k-points): from 26 s (bands at 32 k-points) to 2.0 min (bands at 183 k-points) on 16 vCPUs, summing to 4.2 min.", "r²SCAN+SOC single point with band energies, 3 runs (18 atoms, 24 k-points, bands at 187 k-points): 3.3 to 3.7 min each on 16 vCPUs (Intel Xeon), summing to 11 min.", "BoltzTraP2, band interpolation and Boltzmann transport, 3 runs (18 atoms, 14 bands): from 24 s (663 irreducible k-points) to 26 s (859 irreducible k-points) on 4 vCPUs (AMD EPYC), summing to 75 s.", "BoltzTraP2, band interpolation and search for valleys (18 atoms, 14 bands, 304 irreducible k-points): 2 s on 4 vCPUs (Intel Xeon).", "Together these used 4.2 vCPU-hours."]}}